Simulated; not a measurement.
{"formula": "TaCoNi4", "space_group": "F-43m", "property": "relaxed structure and formation energy", "method": {"name": "r²SCAN", "program": "dft", "known_error": "On magnetic metals in our tests, it missed measured formation enthalpies by 0.08 eV per atom and volumes by 2% on average. Its competing phases and elements may have used any of our builds. Put on one zero, their energies agreed within 0.13 meV per atom in nine of ten, but about one magnetic run in fifty ended in another state."}, "notes": ["A learned potential took the relaxation's first steps, and DFT finished it. No distortion of lower symmetry was looked for, except any that an order of spins or orbitals brings, so the crystal may be unstable against one.", "The values with spin–orbit coupling rest on a further run, with no atom moved and the spins started along c. All the others leave it out.", "The hull is built from a list of measured and predicted phases of these elements, in the same method. Most of those were relaxed by a learned potential and then loosely by DFT, which in a few left the potential's cell as it was.", "In our tests the cohesive energies of 22 transition metals missed by 0.4 eV per atom on average, and a compound carries its elements' errors in proportion.", "The states at the Fermi level are averaged over about 0.1 eV.", "The formation energy is relative to bcc Ta, ferromagnetic fcc Co (lower in r²SCAN than its usual form) and ferromagnetic fcc Ni.", "Our list of phases has no other structure of this formula, so none was compared.", "r²SCAN puts the magnetic metals Cr, Fe and Co too low in energy beside many of their compounds, so one that has been made can seem unstable, most of all where that element is among its competing phases. In our tests, the formation energies of CoSb, Co₂P, Zr₂Co, HfCo₂, FeGe, FeSi and Cr₃Si lay about 0.1 to 0.2 eV per atom above measured ones, but those of Pt's alloys with Cr or Fe (CrPt₃, FePt, FePt₃ and Fe₃Pt) lay about as far below.", "r²SCAN can give a metal moments that are too large, or that the real one lacks, and can choose the wrong order."], "structure": {"cell": {"a": 6.546}, "sites": [["Ta", "4a", 0, 0, 0], ["Co", "4c", 0.25, 0.25, 0.25], ["Ni", "16e", 0.6242, 0.6242, 0.6242]], "relaxed_in": "r²SCAN", "before_relaxation": {"source": "a calculated one from the Alexandria database", "space_group": "F-43m", "cell": {"a": 6.598}, "sites": [["Ta", "4a", 0, 0, 0], ["Co", "4c", 0.25, 0.25, 0.25], ["Ni", "16e", 0.6242, 0.6242, 0.6242]]}}, "values": {"formation_energy_eV_per_atom": -0.176, "energy_above_hull_meV_per_atom": 59, "cohesive_energy_eV_per_atom": 5.39, "band_gap_eV": 0.0, "states_at_fermi_level_per_eV_per_atom": 0.52, "unenhanced_sommerfeld_coefficient_mJ_per_K2_per_mol_of_atoms": 1.22, "density_g_per_cm3": 11.24, "volume_Å3_per_atom": 11.69, "magnetic_order": "ferromagnetic", "kind_of_order_is_decided_in_this_method": true, "net_moment_μB_per_formula_unit": 2.11, "formation_energy_with_spin_orbit_eV_per_atom": -0.176, "band_gap_with_spin_orbit_eV": 0.0, "states_at_fermi_level_with_spin_orbit_per_eV_per_atom": 0.53, "dimensions_of_bonding": 3, "is_polar": false, "nearest_neighbours_Å": {"Ni–Ni": 2.3, "Co–Ni": 2.71, "Ta–Ni": 2.72}, "neighbours": {"Ta": "12 Ni at 2.72 Å and 4 Co at 2.83 Å", "Co": "12 Ni at 2.71 Å and 4 Ta at 2.83 Å", "Ni": "6 Ni (3 at 2.30 and 3 at 2.33 Å), 3 Co at 2.71 Å and 3 Ta at 2.72 Å [icosahedron]"}, "lowest_mixture_of_other_formulas": [{"formula": "TaNi3", "space_group": "I4/mmm", "share_of_atoms": 0.667, "formation_energy_eV_per_atom": -0.341, "structure_is_from": "the Materials Project"}, {"formula": "CoNi", "space_group": "Pmma", "share_of_atoms": 0.333, "formation_energy_eV_per_atom": -0.024, "structure_is_from": "our own calculations"}], "energy_above_that_mixture_meV_per_atom": 59}, "run_times": {"relaxation_and_ground_state": ["The learned potential PET-OMat, first guess at the structure, which DFT may not use (6 atoms): 10 s on 4 vCPUs (AMD EPYC).", "r²SCAN single point, 7 runs: from 4 s (6 atoms, 9×9×9 k-mesh, light settings) to 24 s (12 atoms, 432 k-points, spin-polarised, light settings) on 4 vCPUs, summing to 71 s.", "r²SCAN single point, 4 runs (spin-polarised): from 11 s (12 atoms, 432 k-points, light settings) to 57 s (24 atoms, 216 k-points, light settings) on 16 vCPUs, summing to 1.8 min.", "r²SCAN relaxation (6 atoms, 8×8×8 k-mesh, spin-polarised, 5 steps): 11 s on 4 vCPUs (AMD EPYC).", "r²SCAN relaxation (12 atoms, 256 k-points, spin-polarised, 5 steps): 19 s on 16 vCPUs (Intel Xeon).", "r²SCAN single point with band energies (6 atoms, 11×11×11 k-mesh, bands at 108 k-points, spin-polarised): 70 s on 4 vCPUs (Intel Xeon).", "r²SCAN single point with density of states (6 atoms, 7×7×7 k-mesh, 14×14×14 k-mesh for the density of states, spin-polarised): 33 s on 4 vCPUs (Intel Xeon).", "r²SCAN+SOC single point with density of states (6 atoms, 7×7×7 k-mesh, 14×14×14 k-mesh for the density of states): 70 s on 16 vCPUs (Intel Xeon).", "Together these used 65 vCPU-minutes."]}}